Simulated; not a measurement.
{"formula": "LiErW2O8", "space_group": "P2/c", "property": "band gap under pressure", "method": {"name": "r²SCAN, from cells of slightly less and more volume with the shape and atoms relaxed, at 0 K", "program": "our DFT code", "known_error": "In our tests of r²SCAN on nine mostly stiff crystals without moments, the gap's dE/d ln V was on average 1.0 eV from the measured one and its dE/dP 7 meV per GPa, though a soft crystal's error per GPa can be many times that; none of those tests used our PAW files with 4f in the core."}, "notes": ["With 4f held in the core, the band edges are those of the other electrons, and the real crystal may have a 4f level between them.", "The slopes leave out spin–orbit coupling, which can change them.", "The remaining notes are on the crystal's structure and ground state.", "Er is calculated as trivalent, with its 4f electrons held in the core, so their moment and levels are left out. Its PAW file is pslibrary's, regenerated with an added f projector that was set by agreement with VASP.", "The gap in r²SCAN is usually too narrow, but the 4f levels that are left out, above all Pr's and Tb's, can really lie inside a wide gap, and make the real one narrower still.", "The ground state's values with spin–orbit coupling are our DFT code's without it, plus the changes that VASP finds in r²SCAN, since our DFT code can't add it with our PAW files that hold 4f electrons in the core."], "caution": "Some of these results are doubtful; see the notes after them.", "structure": {"cell": {"a": 4.97, "b": 5.845, "c": 10.838, "beta": 114.23}, "sites": [["Li", "2e", 0, 0.2657, 0.25], ["Er", "2f", 0.5, 0.6892, 0.25], ["W", "4g", 0.2657, 0.181, 0.0169], ["O", "4g", 0.1513, 0.1079, 0.5964], ["O", "4g", 0.2275, 0.3739, 0.1354], ["O", "4g", 0.2848, 0.3675, 0.89], ["O", "4g", 0.35, 0.089, 0.3869]], "relaxed_in": "r²SCAN", "starting_structure": "a calculated one from the Materials Project"}, "values": {"gap_slope_with_pressure_meV_per_GPa": -1.5, "gap_slope_with_log_volume_eV": 0.13, "least_direct_gap_slope_with_log_volume_eV": -0.28, "hydrostatic_bulk_modulus_GPa": 89.1}, "ground_state": {"method": "r²SCAN", "program": "our DFT code", "energy_above_hull_meV_per_atom": 0, "band_gap_eV": 4.03, "band_gap_with_spin_orbit_eV": 3.99, "magnetic_order_without_4f_moments": "none"}, "notes_on_the_results": {"notes": ["With 2% less and more volume (steps of 0.02 in ln V), and the shape and atoms relaxed, the pressure changes by +1.78 and −1.78 GPa, which is a bulk modulus of 89.1 GPa. Each 1% of volume changes a by 0.13%, b by 0.73% and c by 0.35%, and the angles too.", "The r²SCAN gap changes by −1 meV when squeezed and by +5 meV when stretched, so dE/d ln V is 0.13 eV and dE/dP is −1.5 meV per GPa. The two sides differ, so that slope is rough.", "The least direct gap changes by +3 meV when squeezed and by −8 meV when stretched, so its dE/d ln V is −0.28 eV and its dE/dP is 3.1 meV per GPa. The two sides differ, so that slope is rough.", "A slope of under 1 eV in the volume is within the method's error, so even its sign is unsure."]}, "run_times": {"this_property": ["Our DFT code, r²SCAN relaxation in a fixed cell, 9 runs (24 atoms, 140 k-points): from 18 s (5 steps) to 47 s (7 steps) on 16 vCPUs (AMD EPYC), summing to 5.1 min.", "Our DFT code, r²SCAN single point with band energies, 3 runs (24 atoms, 36 k-points): from 6 s to 12 s (both of those: bands at 61 k-points) on 16 vCPUs (AMD EPYC), summing to 28 s.", "Together these used 89 vCPU-minutes."]}}